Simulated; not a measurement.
{"formula": "Ba2NbO3N", "space_group": "Cmcm", "property": "band gap", "method": {"name": "HSE06, without phonons or spin–orbit coupling, but for the values that name the coupling", "program": "dft", "known_error": "In our tests on 150 semiconductors to which it gave 1 to 4 eV, HSE06 missed the measured gap by 0.3 eV on average, and was up to about 1 eV too narrow in ionic ones."}, "structure": {"cell": {"a": 13.376, "b": 5.87, "c": 5.829}, "sites": [["Ba", "8g", 0.1449, 0.2356, 0.25], ["Nb", "4c", 0, 0.7291, 0.25], ["O", "4a", 0, 0, 0], ["O", "8g", 0.151, 0.7602, 0.25], ["N", "4b", 0, 0.5, 0]], "relaxed_in": "r²SCAN", "starting_structure": "a calculated one from the Open Quantum Materials Database"}, "values": {"band_gap_eV": 1.51, "gap_type": "direct", "valence_top_at": "Γ", "conduction_bottom_at": "Γ", "least_direct_gap_eV": 1.51, "band_gap_with_spin_orbit_eV": 1.51}, "ground_state": {"method": "r²SCAN", "program": "dft", "energy_above_hull_meV_per_atom": 0, "band_gap_eV": 0.98, "magnetic_order": "none"}, "notes_on_the_results": {"notes": ["Spin–orbit coupling doesn't change the gap in r²SCAN on this structure, and so is taken not to change HSE06's."]}, "run_times": {"this_property": ["HSE06 single point with band energies (14 atoms, 90 k-points, bands at 1 k-point): 31 s on 16 vCPUs (Intel Xeon).", "r²SCAN+SOC single point with band energies (14 atoms, 64 k-points, with a search for the band edges over many further k-points): 16 s on 16 vCPUs (AMD EPYC).", "Together these used 13 vCPU-minutes.", "Of these, the runs added for a study of the band edges with spin–orbit coupling (methods run: r²SCAN+SOC) used 4.3 vCPU-minutes.", "A calculation may also rest on runs that weren't added for it."]}}